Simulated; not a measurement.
{"subject": "Diffusion of one Nb adatom on α-quartz SiO₂(0001) with 9.7 geminal silanols per nm²", "series": ["Adatoms on α-quartz SiO₂(0001) with 9.7 geminal silanols per nm², in which the adatom changes"], "substrate": "The cell has H₂₈O₈₄Si₃₅ and one adatom, in 12.88 × 12.88 Å at 120°, and is 24.8 Å high. The slab was cut from the bulk crystal, with five planes of Si. Its lowest layers are held at the bulk's places, and their cut bonds are capped with OH. Its top was annealed with the learned potential PET-MAD-S 1.6, and r²SCAN+rVV10 then chose among several forms. Its lattice constants are r²SCAN+rVV10's. The clean slab was relaxed in each semilocal method, also from one random shake, which found nothing lower by over 0.02 eV.", "method": {"r²SCAN+rVV10": "Plane-wave PAW in the DFT code, with a cutoff of 570 eV (the middle of a smooth one), 2 × 2 k-points centred on Γ, Gaussian smearing of 0.01 eV extrapolated to zero, and a dipole correction. Spin is collinear, with a free moment. Each site and saddle is converged to 0.03 eV/Å on DFT's own forces, and each saddle's DFT curvature along its path is negative or nearly zero, unless a doubt says otherwise. Forces had an SCF tolerance of 1e-6 eV an atom, which is looser than the default. Each energy had the default, and the program's search for lower electronic states.", "rev-vdW-DF2": "Converged in the same way in the same cell, with a cutoff of 510 eV. Its points began at r²SCAN+rVV10's, and it had no search of its own for other sites or paths.", "PBEsol": "Converged in the same way in the same cell, with a cutoff of 510 eV. Its points began at r²SCAN+rVV10's, and it had no search of its own for other sites or paths.", "HSE06+D3(BJ)": "Single points on r²SCAN+rVV10's structures, at 510 eV, with the search for lower electronic states. D3 has its published weights, under which its coefficients can jump along a path, so the barriers are HSE06's without it. Only each route's highest saddle was repeated.", "search": "The learned potential PET-MAD-S v1.6.0 and then PET-OMat-S v1.0.0, corrected to this case's 430 r²SCAN+rVV10 points, proposed the structures. From 14 unlike places it found 49 sites and traced 72 paths between sites. Exchange with the surface's atoms isn't covered. Every energy here is DFT's, but which sites a saddle joins, and the stability of each point in other directions, rest on that corrected potential. Two uncorrected potentials also relaxed starts on and between the surface's caps. DFT tried 2 proposals of theirs, which gave no site under the lowest until then. Routes that stop at a minimum beneath the surface weren't sought.", "left_out": "The energies have no zero-point or thermal part, and no spin–orbit coupling. The cell is neutral, and the surface has no defects but those named."}, "known_errors": ["Against 87 measured barriers on flat faces, mostly of metals, r²SCAN+rVV10's median error is 26% (0.08 eV), more often too high than too low, which misses our mark of 20%. Between cases that share an adatom or a substrate and differ by over 0.1 eV, it has the right order in 169 of 186 pairs, with a mean error of 47% of the mean difference. The measurements have errors too, and those of different laboratories sometimes differ severalfold. Only 9 of them aren't on metals (Ge(001), Si(001), TiO2(110), graphene), and there the median error is 31% (0.09 eV), or 26% in PBEsol.", "Against 26 measured adsorption energies of metal atoms, nearly all on metals, r²SCAN+rVV10's median error is 26% (0.53 eV; always guessing the measured median gives 15%), and it binds too strongly in 21. That misses our mark of 10%.", "A harder search from other starts, begun on another potential, was made for 19 random cases of this sort (4 slower ones, on the less symmetric faces above all, had not ended, and may do worse). It changed 1 of 18 barriers by over 0.03 eV (+0.12 eV), and 3 more had a value in only one of the searches. Rearranged structures are only met by chance, and it met one over 0.1 eV below the usual search's lowest in 4 of those cases. In one its lowest site was 0.1 eV (3%) lower.", "Thicker or wider slabs of this sort weren't tried with an adatom."], "meanings": "An adsorption energy is from the clean slab and the free atom, and is negative where the atom binds. A barrier for hopping is the highest saddle on the lowest route that was found from the adatom's lowest site to a copy of it, less that site's energy. A structure counts as rearranged, and not as a site, if an atom of the slab has left its place, or if the adatom lies over 2 Å below where it would touch the slab from above (by covalent radii). The capping O isn't counted in that height, so a site may lie between the caps or under them. At a site no such O has come off the slab. Hydrogen isn't counted in that height, and at a site the hydrogens may have turned, and one may have left its atom, by up to 4.2 Å.", "doubts": ["Some of these results are doubtful; see the notes after them."], "energies_eV": {"adsorption energy": {"r²SCAN+rVV10": -3.56, "rev-vdW-DF2": -3.711, "PBEsol": -3.754, "HSE06+D3(BJ)": -3.548}, "adsorption energy in the rearranged structure": {"r²SCAN+rVV10": -5.529}}, "not_found": ["r²SCAN+rVV10 has no barrier for hopping in the easiest direction, as its search ended with no route whose site and highest saddle it had both matched to converged ones."], "agreement_between_methods": ["The adsorption energy spans 0.206 eV among these 4 methods, or 6% of their mean size.", "They agree on the sign of each energy that more than one of them gives."], "sites_and_saddles_in_r²SCAN+rVV10": {"lowest site": {"nearest_neighbours_A": "1 H at 1.78, 1 O at 2.01, 1 O at 2.18", "height_over_the_clean_slab's_outermost_atom_A": 0.94, "most_displaced_atom_of_the_slab_but_any_H_that_keeps_its_bond": "H, by 2.66 Å, with its neighbours 1 Nb at 1.78 Å", "adatom's_Bader_charge_e": 1.24, "adatom's_Hirshfeld_moment_muB": 2.65, "cell's_moment_muB": 3.0, "highest_filled_and_lowest_empty_level_at_the_sampled_k_points_from_the_vacuum_eV": {"r²SCAN+rVV10": [-4.29, -2.4], "HSE06+D3(BJ)": [-4.86, -2.1]}, "atoms_around_the_adatom_A": "Nb 0.00 0.00 0.00; H 0.10 -1.02 1.46; O 1.78 0.31 -0.88; O -1.85 -0.37 -1.09; H -2.13 -1.34 -1.16; H 2.06 1.94 -1.03; O -0.97 1.68 -2.40; Si -2.34 0.95 -1.95; Si 2.54 -0.66 -1.91; O 1.53 -1.01 -3.16; O -0.01 -2.95 -2.43; O -2.25 -2.92 -1.05; O 2.36 2.87 -1.18; O -3.24 1.92 -1.01; O 3.27 -1.95 -1.25; H 2.82 -2.78 -1.01"}, "rearranged structure": {"energy_over_the_lowest_site_eV": -1.969, "nearest_neighbours_A": "1 H at 1.72, 1 O at 1.89, 1 O at 2.00, 1 O at 2.02, 1 O at 2.25", "height_over_the_clean_slab's_outermost_atom_A": -0.11, "most_displaced_atom_of_the_slab_but_any_H_that_keeps_its_bond": "H, by 3.60 Å, with its neighbours 1 H at 0.75, 1 Nb at 2.49 Å", "adatom's_Bader_charge_e": 2.25, "adatom's_Hirshfeld_moment_muB": 0.82, "cell's_moment_muB": 1.0, "highest_filled_and_lowest_empty_level_at_the_sampled_k_points_from_the_vacuum_eV": {"r²SCAN+rVV10": [-4.54, -3.17]}, "atoms_around_the_adatom_A": "Nb 0.00 0.00 0.00; H 0.64 -0.06 -1.60; O 1.35 -1.28 0.31; O -1.84 -0.77 0.19; O 0.91 1.80 0.05; O -1.47 0.99 -1.38; H 0.04 0.23 2.46; H -0.33 -0.43 2.43; Si -2.76 0.08 -0.81; Si 2.23 -1.93 -0.90; Si 0.83 3.11 -0.87; Si -0.95 1.71 -2.78; O 1.27 -2.34 -2.14; O 0.05 2.86 -2.28; O 3.35 -0.90 -1.43; O -0.23 0.73 -3.84; O -3.82 0.98 0.02; O -3.46 -0.49 -2.14; O 2.38 0.65 -3.36; H -0.92 4.08 0.09"}}, "clean_surface": {"band_edges_on_a_Γ_centred_3x3_mesh_from_the_vacuum_eV": {"r²SCAN+rVV10": [-8.37, -1.91], "HSE06+D3(BJ)": [-9.29, -1.64]}, "the_same_at_the_k_points_of_the_adatom's_runs,_which_can_miss_the_edges": {"r²SCAN+rVV10": [-8.36, -1.91], "HSE06+D3(BJ)": [-9.28, -1.64]}}, "free_atom": {"moment_muB": {"r²SCAN+rVV10": 5.0, "rev-vdW-DF2": 5.0, "PBEsol": 5.0, "HSE06+D3(BJ)": 5.0}, "has_fractional_occupations_in": ["rev-vdW-DF2", "PBEsol"]}, "notes_on_the_results": {"doubts": ["The search in r²SCAN+rVV10 stopped at its limit of paths or time, with rival routes untraced, so a barrier may be too high.", "The search met a structure in which the atom has gone beneath the surface, or displaced or reacted with its atoms, and which is 1.97 eV lower in r²SCAN+rVV10. So any barriers are those of a metastable adatom, and the barrier to that structure, which wasn't calculated, may be lower.", "At the lowest site one O–H bond has gone from 0.97 to 3.18 Å, with that H 1.78 Å from the adatom. So the adsorption energy includes a partial or whole reaction with the surface, and a hop may break and remake such bonds."]}, "run_times": ["r²SCAN+rVV10 relaxation of a clean slab (147 atoms): 150 s on 16 vCPUs (AMD EPYC).", "search for sites and paths on the learned potential PET-MAD-S v1.6.0 (148 atoms): 15,830 s on 16 vCPUs (AMD EPYC).", "r²SCAN+rVV10 single points that steer the search in the DFT code, 24 runs (148 atoms): 231 to 850 s each on 16 vCPUs (AMD EPYC, Intel Xeon, Intel Xeon 6975P-C).", "search for sites and paths on the learned potential PET-OMat-S v1.0.0, corrected to the DFT points so far, 12 runs (148 atoms): 5,977 to 10,639 s each on 16 vCPUs (AMD EPYC, Intel Xeon).", "r²SCAN+rVV10 single points that steer the search in the DFT code, 54 runs (148 atoms): 13 to 39 s each on one H100.", "r²SCAN+rVV10 points that settle a minimum, and its search for lower states, in the DFT code, 19 runs (148 atoms): 57 to 138 s each on one H100.", "r²SCAN+rVV10 points that settle a saddle, and its search for lower states, in the DFT code, 22 runs (148 atoms): 35 to 176 s each on one H100.", "search for sites between the caps, on the learned potential PET-MAD-S v1.6.0 (148 atoms): 264 s on 16 vCPUs (Intel Xeon).", "search for sites between the caps, on the learned potential PET-OMat-S v1.0.0 (148 atoms): 204 s on 16 vCPUs (Intel Xeon).", "r²SCAN+rVV10 single point of a clean slab, with the search for lower states, in the DFT code (147 atoms): 100 s on 16 vCPUs (AMD EPYC).", "r²SCAN+rVV10 states of a free atom in the DFT code (1 atoms): 95 s on 8 vCPUs (AMD EPYC).", "r²SCAN+rVV10 single point of a clean slab, for its band edges, in the DFT code (147 atoms): 8 s on one H200.", "rev-vdW-DF2 relaxation of a clean slab, 2 runs (147 atoms): 79 to 175 s each on 16 vCPUs (AMD EPYC).", "rev-vdW-DF2 points that settle a minimum, and its search for lower states, in the DFT code, 2 runs (148 atoms): 48 to 71 s each on one H100.", "PBEsol relaxation of a clean slab, 2 runs (147 atoms): 68 to 172 s each on 16 vCPUs (AMD EPYC).", "PBEsol points that settle a minimum, and its search for lower states, in the DFT code, 2 runs (148 atoms): 49 to 60 s each on one H100.", "rev-vdW-DF2 single point of a clean slab, with the search for lower states, in the DFT code (147 atoms): 112 s on 16 vCPUs (AMD EPYC).", "rev-vdW-DF2 states of a free atom in the DFT code (1 atoms): 48 s on 8 vCPUs (AMD EPYC).", "PBEsol single point of a clean slab, with the search for lower states, in the DFT code (147 atoms): 172 s on 16 vCPUs (AMD EPYC).", "PBEsol states of a free atom in the DFT code (1 atoms): 17 s on 8 vCPUs (AMD EPYC).", "HSE06+D3(BJ) single point of a clean slab, with the search for lower states, in the DFT code (147 atoms): 44 s on one H100.", "HSE06+D3(BJ) states of a free atom in the DFT code (1 atoms): 251 s on 8 vCPUs (AMD EPYC).", "HSE06+D3(BJ) single point of a clean slab, for its band edges, in the DFT code (147 atoms): 13 s on one H100.", "HSE06+D3(BJ) single points, with the search for lower states, in the DFT code (148 atoms): 58 s on one H100."]}